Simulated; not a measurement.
{"formula": "Ni0.25Mg0.75MoO4", "space_group": "P2/c", "property": "random alloy", "of": {"alloy": "Ni1-xMgxMoO4", "x": 0.75}, "method": {"name": "r²SCAN+U (U = 2.4 eV on Ni and 2.7 eV on Mo) on a special quasirandom cell of 96 atoms, at 0 K and without the entropy of mixing; the gap is HSE06's without spin–orbit coupling, from that cell's highest filled level to its lowest empty one", "program": "The DFT code, and icet 4.0 for the arrangement", "known_error": "In our tests on 44 magnetic insulators of 3d metals, HSE06 missed the measured gap, mostly an edge of absorption, by 0.7 eV on average, and was usually too wide."}, "notes": ["The gap is that of one small arrangement, whose outermost levels may lie on a few atoms, so it can differ in a larger cell.", "In our tests two codes' mixing energies differed by up to 1.3 meV per atom, which here would be 0.04 eV in the interaction parameter.", "r²SCAN+U can choose the wrong magnetic order for an end member, or give one to a crystal that really has none.", "The cell holds only 4 Ni atoms, so it is a rough stand-in for a random alloy.", "The distances are means over each shared site's 6 nearest atoms.", "The formation energy is relative to hcp Mg, Ni's fitted energy, Mo's fitted energy and O₂'s fitted energy."], "structure": {"cell": {"a": 4.67, "b": 5.691, "c": 4.884, "beta": 90.18}, "sites": [[{"Ni": 0.25, "Mg": 0.75}, "2e", 0, 0.1719, 0.25], ["Mo", "2f", 0.5, 0.6883, 0.25], ["O", "4g", 0.2433, 0.1218, 0.903], ["O", "4g", 0.2829, 0.3927, 0.4386]], "relaxed_in": "r²SCAN+U", "starting_structure": "one between the relaxed NiMoO4 and MgMoO4, both begun in the structure of NiMoO4, which is a calculated one from the Materials Project"}, "values": {"band_gap_eV": 3.64, "mixing_energy_meV_per_atom": 0.7, "interaction_parameter_eV_per_shared_site": 0.022, "formation_energy_eV_per_atom": -2.234, "net_spin_moment_μB_per_atom": 0.0, "mean_sizes_of_spin_moments_in_atomic_spheres_μB": {"Ni": 1.7}, "density_g_per_cm3": 4.93, "volume_Å3_per_atom": 10.82, "volume_above_vegards_law_percent": 0.0, "mean_nearest_neighbour_distances_Å": {"Ni–O": 2.07, "Mg–O": 2.09}}, "ground_state": {"method": "r²SCAN+U", "program": "dft", "energy_above_hull_meV_per_atom": 1}, "notes_on_the_results": {"notes": ["The cell's spins were started in the antiferromagnetic order that was found for NiMoO4. No other start was tried, so a lower state may exist, and a real alloy's spins may be disordered. The mixing energy is taken from each end member's own lowest state, which for MgMoO4 has no moments.", "The structure is the supercell's average, in NiMoO4's symmetry, and the atoms lie up to 0.06 Å from its sites. A learned potential took the relaxation's first steps, and DFT finished it."]}, "run_times": {"this_property": ["r²SCAN+U single point, 14 runs: from 7 s (12 atoms, 72 k-points, light settings) to 2.0 min (24 atoms, 150 k-points, spin-polarised) on 4 vCPUs, summing to 5.0 min.", "r²SCAN+U single point, 7 runs (spin-polarised): from 7 s (24 atoms, 45 k-points, light settings) to 14 s (12 atoms, 300 k-points) on 16 vCPUs, summing to 65 s.", "r²SCAN+U relaxation (12 atoms, 72 k-points, spin-polarised, 7 steps): 22 s on 4 vCPUs (Intel Xeon 6975P-C).", "r²SCAN+U single point with band energies, 2 runs (24 atoms, 150 k-points, spin-polarised): 24 s (bands at 91 k-points) and 65 s (bands at 50 k-points) on 16 vCPUs.", "r²SCAN+U single point with band energies (24 atoms, 150 k-points, bands at 30 k-points, spin-polarised): 4 s on one H100 GPU.", "The learned potential PET-MAD, first guess at the structure, which DFT may not use (12 atoms): 15 s on 4 vCPUs (AMD EPYC).", "r²SCAN+U single point, 2 runs (12 atoms): 12 s (72 k-points, spin-polarised) and 18 s (300 k-points) on 4 vCPUs (Intel Xeon).", "r²SCAN+U single point (96 atoms, 4×4×4 k-mesh, spin-polarised): 10 min on 16 vCPUs (Intel Xeon).", "r²SCAN+U relaxation (12 atoms, 72 k-points, 6 steps): 17 s on 4 vCPUs (Intel Xeon).", "r²SCAN+U relaxation (96 atoms, 12 k-points, spin-polarised, 6 steps): 5.6 min on 16 vCPUs (Intel Xeon).", "r²SCAN+U single point with band energies, 3 runs: from 7 s (12 atoms, 300 k-points, bands at 139 k-points) to 11 min (96 atoms, 4×4×4 k-mesh, bands at 7 k-points, spin-polarised) on 16 vCPUs, summing to 17 min.", "r²SCAN+U single point with band energies, 2 runs (12 atoms, 300 k-points): 16 s (bands at 17 k-points) and 23 s (bands at 20 k-points) on 4 vCPUs (Intel Xeon).", "The learned potential PET-OMat, relaxations of the shaken end members, with the choice of their supercell (96 atoms): 43 s on 4 vCPUs (AMD EPYC).", "icet and the learned potential PET-OMat, search for a special quasirandom structure, and its relaxation to start DFT from (96 atoms): 46 s on 4 vCPUs (AMD EPYC).", "HSE06 single point (96 atoms, 8 k-points, spin-polarised): 7.1 min on 32 vCPUs (Intel Xeon).", "Together these used 14 vCPU-hours and 4 s of an H100.", "Its runs, timed or not, include those on its pure end members."]}}